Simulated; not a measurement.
{"formula": "Be2(BO3)F", "space_group": "R-3c", "property": "phonon spectrum", "method": {"name": "harmonic phonons by finite displacements in r²SCAN", "program": "The DFT code for the forces and phonopy 4.13 for the interpolation, with our own scripts for the force constants and sums", "known_error": "In our tests of r²SCAN on insulators without moments, the highest optical frequency at Γ, without any longitudinal shift, was typically 1.3% from the measured one (91 crystals) and the entropy at 298 K 1.2% (62), with nine in ten within about 6 and 4%, but one soft polar mode was 30% too low."}, "notes": ["The force constants are from frozen waves at 8 distinct wavevectors, on a superlattice that is at least 17 Å across.", "The LO–TO splitting is from Born charges and ε∞ found by perturbation theory with r²SCAN.", "The optical frequencies at Γ are without the shift of the longitudinal modes.", "The sums over the modes are given whether or not the crystal survives to each temperature, and leave out anharmonicity and thermal expansion.", "An instability between the calculated wavevectors could be missed, as could a weak one to a uniform strain.", "The Debye temperature is that of a Debye spectrum with the same mean frequency, and can lie far from the usual one, which rests on the sound waves.", "The dispersion's lines are in the reciprocal axes of the conventional cell, and run from Γ up to the wave that doubles the primitive cell. A point with * is interpolated, which is least sure for the lowest branches, and can make a real mode imaginary. At ζ = 0 the longitudinal modes have their shift for that direction.", "Wavevectors q are in the reciprocal axes of the conventional cell.", "The remaining notes are on the crystal's structure and ground state.", "The gap in r²SCAN is typically 20 to 30% too narrow, by our tests."], "caution": "Some of these results are doubtful; see the notes after them.", "values": {"has_imaginary_modes": null, "highest_frequency_cm-1": 1460, "optical_frequencies_at_gamma_cm-1": [82, 82, 91, 91, 214, 214, 247, 316, 316, 358, 358, 402, 435, 580, 612, 666, 666, 666, 668, 668, 713, 738, 749, 783, 783, 785, 785, 830, 830, 830, 830, 846, 900, 994, 996, 1312, 1312, 1314, 1314], "highest_longitudinal_frequency_at_gamma_cm-1": 1460, "frequencies_at_zone_boundary_cm-1": {"q = (0, 1/2, 1)": [25, 64, 84, 203, 227, 228, 256, 279, 296, 302, 344, 357, 378, 384, 412, 469, 477, 495, 503, 542, 621, 659, 689, 703, 730, 731, 767, 777, 784, 792, 807, 811, 858, 861, 901, 915, 1076, 1086, 1354, 1359, 1412, 1437], "q = (0, 0, 3/2)": [49, 49, 49, 49, 159, 159, 159, 159, 160, 160, 342, 342, 342, 342, 428, 428, 599, 599, 667, 667, 667, 667, 680, 680, 784, 784, 784, 784, 806, 806, 830, 830, 830, 830, 922, 922, 995, 995, 1313, 1313, 1313, 1313], "q = (1/2, 0, 1/2)": [128, 128, 142, 142, 180, 180, 265, 265, 307, 307, 352, 352, 392, 392, 430, 430, 494, 494, 523, 523, 639, 639, 695, 695, 726, 726, 775, 775, 794, 794, 808, 808, 859, 859, 907, 907, 1081, 1081, 1356, 1356, 1426, 1426]}, "dispersion_cm-1": {"(ζ, 0, 0)": {"ζ = 0": [0, 0, 0, 82, 82, 91, 92, 214, 216, 247, 316, 316, 358, 365, 402, 435, 580, 612, 666, 666, 667, 667, 667, 713, 738, 749, 783, 785, 785, 819, 830, 830, 830, 846, 900, 946, 994, 996, 1312, 1314, 1314, 1460], "ζ = 3/4": [67, 135, 137, 143, 158, 186, 193, 242, 265, 278, 299, 329, 351, 365, 430, 453, 495, 523, 587, 588, 669, 677, 681, 706, 732, 736, 785, 794, 795, 803, 804, 839, 845, 865, 895, 919, 1041, 1046, 1332, 1333, 1391, 1421], "ζ = 3/2": [25, 64, 84, 203, 227, 228, 256, 279, 296, 302, 344, 357, 378, 384, 412, 469, 477, 495, 503, 542, 621, 659, 689, 703, 730, 731, 767, 777, 784, 792, 807, 811, 858, 861, 901, 915, 1076, 1086, 1354, 1359, 1412, 1437]}, "(ζ, ζ, 0)": {"ζ = 0": [0, 0, 0, 82, 82, 91, 92, 214, 216, 247, 316, 316, 358, 365, 402, 435, 580, 612, 666, 666, 667, 667, 667, 713, 738, 749, 783, 785, 785, 819, 830, 830, 830, 846, 900, 946, 994, 996, 1312, 1314, 1314, 1460], "ζ = 1/3*": [58, 94, 127, 174, 199, 237, 243, 256, 299, 300, 370, 373, 376, 381, 394, 396, 458, 459, 601, 601, 652, 652, 697, 697, 726, 728, 781, 782, 782, 783, 788, 789, 865, 865, 873, 873, 1092, 1092, 1390, 1390, 1404, 1404], "ζ = 1/2": [25, 64, 84, 203, 227, 228, 256, 279, 296, 302, 344, 357, 378, 384, 412, 469, 477, 495, 503, 542, 621, 659, 689, 703, 730, 731, 767, 777, 784, 792, 807, 811, 858, 861, 901, 915, 1076, 1086, 1354, 1359, 1412, 1437]}, "(0, 0, ζ)": {"ζ = 0": [0, 0, 0, 82, 82, 91, 91, 214, 214, 247, 316, 316, 358, 358, 402, 443, 580, 613, 666, 666, 666, 668, 668, 737, 738, 783, 783, 785, 785, 830, 830, 830, 830, 846, 900, 936, 994, 996, 1312, 1312, 1314, 1314], "ζ = 3/4*": [28, 28, 67, 67, 84, 117, 117, 197, 197, 221, 325, 325, 354, 354, 411, 439, 586, 610, 666, 666, 667, 667, 669, 703, 773, 783, 783, 785, 785, 829, 829, 830, 830, 833, 909, 932, 994, 996, 1312, 1312, 1314, 1314], "ζ = 3/2": [49, 49, 49, 49, 159, 159, 159, 159, 160, 160, 342, 342, 342, 342, 428, 428, 599, 599, 667, 667, 667, 667, 680, 680, 784, 784, 784, 784, 806, 806, 830, 830, 830, 830, 922, 922, 995, 995, 1313, 1313, 1313, 1313]}}, "density_of_states": {"bin_width_cm-1": 100, "percent_of_modes": [4, 8, 10, 11, 8, 5, 9, 15, 13, 2, 5, 0, 0, 6, 4]}, "mean_frequency_cm-1": 628, "mean_frequency_by_element_cm-1": {"Be": 700, "B": 940, "O": 584, "F": 306}, "debye_temperature_of_the_mean_frequency_K": 1205, "widest_gap_cm-1": 219, "branch_groups": [{"branches": 36, "range_cm-1": [0, 946], "kinetic_energy_percent": {"O": 43, "Be": 32, "F": 17}}, {"branches": 2, "range_cm-1": [994, 1093], "kinetic_energy_percent": {"O": 73, "Be": 26}}, {"branches": 4, "range_cm-1": [1312, 1460], "kinetic_energy_percent": {"B": 71, "O": 26}}], "zero_point_energy_meV_per_atom": 116.9, "vibrational_free_energy_meV_per_atom": {"50 K": 117, "100 K": 116, "200 K": 111, "298 K": 102, "600 K": 48, "1000 K": -72}, "vibrational_entropy_J_per_K_mol_atoms": {"50 K": 0.7, "100 K": 2.5, "200 K": 6.8, "298 K": 11.2, "600 K": 23.0, "1000 K": 34.1}, "isochoric_heat_capacity_J_per_K_mol_atoms": {"50 K": 1.4, "100 K": 4.0, "200 K": 9.0, "298 K": 13.3, "600 K": 20.1, "1000 K": 22.9}, "isochoric_specific_heat_at_298_K_J_per_g_K": 0.968, "mean_on_site_force_constant_N_per_m": {"Be": 285, "B": 691, "O": 434, "F": 163}, "rms_displacement_along_one_axis_at_298_K_Å": null, "rms_displacement_along_one_axis_at_0_K_Å": null, "rms_displacement_by_axis_at_298_K_Å": null}, "structure": {"cell": {"a": 4.438, "c": 24.951}, "sites": [["Be", "12c", 0, 0, 0.0629], ["B", "6a", 0, 0, 0.25], ["O", "18e", 0.3087, 0, 0.25], ["F", "6b", 0, 0, 0]], "relaxed_in": "r²SCAN", "starting_structure": "a measured one from the Crystallography Open Database"}, "ground_state": {"method": "r²SCAN", "program": "dft", "energy_above_hull_meV_per_atom": 0, "magnetic_order": "none"}, "notes_on_the_results": {"notes": ["The zone's boundary is listed only where a wave doubles the cell. The softest mode there has 56% of its kinetic energy on F and 33% on O. F moves furthest.", "A mode at Γ or on the zone's boundary is too soft, beside the calculation's noise, to be sure of its frequency or that it's real, so the displacements are unsettled and may be far off, and the sums at 50 to 200 K are less sure than the rest."]}, "run_times": {"this_property": ["r²SCAN single point, 11 runs (14 atoms, 128 k-points): 11 to 21 s each on 4 vCPUs (AMD EPYC), summing to 3.3 min.", "r²SCAN single point, 73 runs: from 8 s (28 atoms, 64 k-points) to 44 s (56 atoms, 32 k-points) on 16 vCPUs (AMD EPYC), summing to 21 min.", "r²SCAN DFPT permittivity and Born charges with their ground state (14 atoms, 64 k-points, further k-points of its own for the field's response): 8 s on 16 vCPUs (AMD EPYC).", "phonopy, phonon spectrum and thermal properties from given force constants (14 atoms): 6 s on 4 vCPUs (AMD EPYC).", "phonopy, phonon density of states from given force constants (14 atoms): 3 s on 4 vCPUs (AMD EPYC).", "phonopy, phonon dispersion from given force constants (14 atoms): 2 s on 4 vCPUs (AMD EPYC).", "Together these used 5.9 vCPU-hours."]}}